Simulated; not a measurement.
{"formula": "C14H12ClNO3", "space_group": "P-1", "property": "Bader charges", "method": {"name": "r²SCAN+rVV10, with Bader's analysis of the density", "program": "our DFT code", "known_error": "In our tests on over 100 crystals, our DFT code's and VASP's mean charges of an element differed by 0.01 e in the median, and by about 0.3 e at most, in perchlorates, where our DFT code's match a calculation with all the electrons."}, "notes": ["Sites are numbered by element in the order of the structure's list, and are given only where an element's atoms differ by 0.05 e or more.", "A Bader charge is not an oxidation state: in a salt it's usually smaller, and in an alloy it also counts how the atoms share the space.", "Our own script averages the atoms' charges, and gives any maximum of the density on a bond between two like atoms of a non-metal or metalloid to those atoms.", "The remaining notes are on the crystal's structure and ground state.", "In a crystal of molecules, the gap in r²SCAN+rVV10 was typically 35 to 45% narrower than by G₀W₀ in our tests."], "values": {"mean_charges_e": {"C": 0.27, "H": 0.12, "O": -1.2, "N": -1.36, "Cl": -0.25}, "charges_of_unlike_sites_e": {"C1": -0.03, "C2": 1.48, "C3": -0.01, "C4": 0.37, "C5": 0.58, "C6": 0.03, "C7": 0.91, "C8": 0.44, "C9": -0.02, "C10": 0.04, "C11": 0.02, "C12": 0.0, "C13": 0.01, "C14": -0.03, "H1": 0.08, "H2": 0.54, "H3": 0.07, "H4": 0.08, "H5": 0.05, "H6": 0.07, "H7": 0.11, "H8": 0.06, "H9": 0.04, "H10": 0.12, "H11": 0.12, "H12": 0.06, "O1": -1.16, "O2": -1.23, "O3": -1.21}, "mean_basin_volumes_Å3": {"C": 9.3, "H": 5.8, "O": 16.4, "N": 13.8, "Cl": 30.2}}, "structure": {"cell": {"a": 7.226, "b": 8.115, "c": 10.443, "alpha": 100.45, "beta": 101.62, "gamma": 90.43}, "sites": [["C", "2i", 0.0162, 0.0606, 0.181], ["C", "2i", 0.1053, 0.1878, 0.1306], ["C", "2i", 0.1015, 0.5639, 0.3441], ["C", "2i", 0.1277, 0.7361, 0.391], ["C", "2i", 0.1302, 0.9642, 0.2648], ["C", "2i", 0.1782, 0.4525, 0.4242], ["C", "2i", 0.1884, 0.9668, 0.8529], ["C", "2i", 0.2051, 0.7364, 0.9728], ["C", "2i", 0.2293, 0.7971, 0.5196], ["C", "2i", 0.2813, 0.515, 0.551], ["C", "2i", 0.2935, 0.8557, 0.9298], ["C", "2i", 0.2997, 0.6141, 0.0501], ["C", "2i", 0.3086, 0.6862, 0.5999], ["C", "2i", 0.339, 0.9895, 0.306], ["H", "2i", 0.0207, 0.5177, 0.2445], ["H", "2i", 0.1021, 0.1668, 0.7342], ["H", "2i", 0.1553, 0.3187, 0.3893], ["H", "2i", 0.2466, 0.9311, 0.5577], ["H", "2i", 0.2553, 0.6248, 0.1452], ["H", "2i", 0.2603, 0.4854, 0.998], ["H", "2i", 0.3899, 0.7313, 0.6994], ["H", "2i", 0.3771, 0.1142, 0.3664], ["H", "2i", 0.3994, 0.8957, 0.3623], ["H", "2i", 0.4026, 0.985, 0.2193], ["H", "2i", 0.4464, 0.8663, 0.9514], ["H", "2i", 0.4522, 0.6355, 0.0687], ["O", "2i", 0.014, 0.7164, 0.9476], ["O", "2i", 0.2722, 0.2265, 0.1477], ["O", "2i", 0.2739, 0.0797, 0.8159], ["N", "2i", 0.0438, 0.8445, 0.306], ["Cl", "2i", 0.3714, 0.3751, 0.6527]], "relaxed_in": "r²SCAN+rVV10", "starting_structure": "a measured one from the Crystallography Open Database"}, "ground_state": {"method": "r²SCAN+rVV10", "program": "our DFT code", "energy_above_hull_meV_per_atom": 246, "magnetic_order": "none"}, "run_times": {"this_property": ["Our DFT code, r²SCAN+rVV10 single point with Bader charges (62 atoms, 72 k-points): 60 s on 16 vCPUs (Intel Xeon)."]}}